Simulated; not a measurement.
{"formula": "Ba2H3I", "space_group": "P-3m1", "property": "refractive index and optical absorption", "method": {"name": "r²SCAN by independent particles, moved to HSE06's gap, without excitons, local fields, phonons or spin–orbit coupling", "program": "dft", "known_error": "In our tests on 54 crystals with direct gaps over 1.2 eV, it missed the refractive index measured below the gap by 3% on average, while Abbe numbers were about a quarter too high, and absorption near the edge was often only half the measured."}, "notes": ["If p, d or f levels of I form a band edge, spin–orbit coupling mixes them, which can shrink the spread between polarisations.", "The onsets share the error of HSE06's gap. In our tests on 150 semiconductors to which it gave 1 to 4 eV, HSE06 missed the measured gap by 0.3 eV on average, and was up to about 1 eV too narrow in ionic ones.", "The remaining notes are on the crystal's structure and ground state.", "The gap in r²SCAN is typically 20 to 30% too narrow, by our tests."], "values": {"refractive_index_at_long_wavelengths": 2.02, "electronic_permittivity": 4.09, "refractive_index_at_589_nm": 2.1, "refractive_index_at_589_nm_by_polarisation": {"across c": 2.12, "along c": 2.08}, "birefringence_at_long_wavelengths": 0.026, "birefringence_at_589_nm": 0.043, "abbe_number": 17, "onset_of_direct_absorption_at_1_per_μm_eV": 3.55, "onset_above_band_gap_eV": 0.4, "onset_of_direct_absorption_at_10_per_μm_eV": 3.86, "direct_absorption_at_589_nm_per_μm": 0, "efficiency_of_an_ideal_solar_cell_0.5_μm_thick_by_direct_absorption_percent": 0.9}, "structure": {"cell": {"a": 4.511, "c": 8.094}, "sites": [["Ba", "2d", "1/3", "2/3", 0.184], ["H", "1a", 0, 0, 0], ["H", "2d", "1/3", "2/3", 0.8564], ["I", "1b", 0, 0, 0.5]], "relaxed_in": "r²SCAN", "starting_structure": "a calculated one from the Materials Project"}, "ground_state": {"method": "r²SCAN", "program": "dft", "energy_above_hull_meV_per_atom": 0, "magnetic_order": "none"}, "notes_on_the_results": {"notes": ["Every transition is moved up by 0.42 eV, which makes the least direct gap 3.55 eV, as in HSE06. The band gap in HSE06 is 3.15 eV, and without phonons nothing is absorbed between the two.", "The transition across r²SCAN's least direct gap, at A, is allowed: its Kane energy 2|p|²/m is 8.28 eV, as a mean over polarisations (12 across c and 0.00 along c). That is summed over the 2 transitions within about 0.03 eV of the lowest.", "Some polarisation reaches 1 per μm at 3.55 eV, and at 3.88 eV all of them do, a spread of 0.33 eV. By axis, it is first reached at 3.55 eV across c and 3.88 eV along c.", "Up to 11 eV, the mean ε₂, smoothed, has peaks of 7.0 at 6.2 eV, 6.2 at 7.0 eV and 6.0 at 7.5 eV.", "Sunlight (AM1.5G) offers 1.2 mA/cm² above the band gap of 3.15 eV, of which a film 500 nm thick on a mirror, with no reflection at its front, absorbs 0.3 by direct transitions. With only the radiative loss of a perfect absorber with that gap, a film's efficiency would be 0.9%. With so indirect a gap a real film also absorbs with a phonon's help, as silicon does, and could be far more efficient."]}, "run_times": {"this_property": ["HSE06 single point with band energies (6 atoms, 75 k-points, bands at 5 k-points): 11 s on 16 vCPUs (AMD EPYC).", "r²SCAN single point with independent-particle optics, 2 runs (6 atoms, 144 k-points): 5 s (1 k-point for the optics, 23 empty bands) and 2.5 min (37 empty bands) on 4 vCPUs (AMD EPYC).", "Together these used 13 vCPU-minutes."]}}